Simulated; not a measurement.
{"formula": "InGeS3", "space_group": "C2/m", "property": "large polarons", "method": {"name": "r²SCAN+rVV10, by Fröhlich's model and Feynman's solution of it, from the band masses, the Born charges and the vibrations at Γ, with the response to a field in r²SCAN", "program": "dft", "known_error": "In our tests on six simple semiconductors and halides, the electrons' coupling lay within 20% of the value that follows from measurements in five (listed by Devreese, arXiv:cond-mat/0004497) and was half of it in CuCl (whose measured phonon we took from memory), and holes, edges of d or f bands and compounds of Pb, Bi or Po weren't tested."}, "notes": ["Spin–orbit coupling is left out. Where an edge is made of the levels of In, other than s levels, it can change that carrier's mass severalfold, and the other values change with the mass.", "Masses are in electron masses, at the polar phonons' energy from each band edge, and α is the Fröhlich coupling. The model leaves out short-range forces, which can trap a carrier whatever its α.", "Here k is in the reciprocal vectors of the cell that is given."], "caution": "Some of these results are doubtful; see the notes after them.", "structure": {"cell": {"a": 12.357, "b": 3.628, "c": 10.1, "beta": 90.83}, "sites": [["In", "4i", 0.0955, 0, 0.4294], ["Ge", "4i", 0.3999, 0, 0.201], ["S", "4i", 0.1456, 0, 0.9227], ["S", "4i", 0.3097, 0, 0.3903], ["S", "4i", 0.4227, 0, 0.7581]], "relaxed_in": "r²SCAN+rVV10", "starting_structure": "a calculated one from the Alexandria database"}, "values": {"electron_frohlich_coupling": 0.848, "electron_polaron_binding_meV": 24, "electron_polaron_mass_m_e": 0.37, "hole_frohlich_coupling": null, "hole_polaron_binding_meV": null, "hole_polaron_mass_m_e": null, "mean_longitudinal_polar_phonon_meV": 28}, "ground_state": {"method": "r²SCAN+rVV10", "program": "dft", "energy_above_hull_meV_per_atom": 87, "magnetic_order": "none"}, "notes_on_the_results": {"notes": ["ε∞ is 7.03 and ε₀ is 12.7, and 1/ε∞ − 1/ε₀, as a mean over directions, is 0.0621. The longitudinal polar modes that screen most lie between 10 and 50 meV. One mean stands for them only roughly.", "Electrons, at a point near k = (0.53, 0, −0.19): the conductivity mass is 0.31, and α uses ⟨√m⟩² = 0.36. Summed over the polar modes, α is 0.85, and with a mean phonon of 28 meV the length √(ħ/2mω) is 19.5 Å. The polaron is bound by 24.0 meV, and its mass is 0.37. With the band's anisotropy, the coupling is taken to add to the polaron's mass as α = 1.01 would in a round band. By direction and band, the masses run from about 0.16 to 0.73 or more, so one mass stands for them only roughly.", "Holes, at a point near k = (0, 0.16, 0): the conductivity mass is 0.87, and α uses ⟨√m⟩² = 1.0. Summed over the polar modes, α is 1.43, and with a mean phonon of 28 meV the length √(ħ/2mω) is 11.4 Å. The polaron is bound by 40.9 meV, and its mass is 1.2. With the band's anisotropy, the coupling is taken to add to the polaron's mass as α = 1.80 would in a round band. By direction and band, the masses run from about 0.42 to 3.5 or more, so one mass stands for them only roughly. None of these numbers for the holes counts as a value, since in r²SCAN+rVV10 another valley at a point near k = (0, 0.08, 0.5), or a flat stretch of the band, lies within 0.05 eV of their edge, and the model leaves that out.", "With so narrow a calculated gap, ε∞ and a light band's mass can be far off, and the polarons' values with them.", "The remaining notes are on the crystal's structure and ground state.", "The crystal lies 87 meV per atom above another structure of this formula, one from our own calculations in space group R-3.", "At its size, the gap in r²SCAN+rVV10 is typically 20 to 40% too narrow, by our tests, and can be under half the real one."]}, "run_times": {"this_property": ["r²SCAN+rVV10 finite-difference Γ-point phonons with their ground state (10 atoms, 108 k-points): 68 s on 16 vCPUs (AMD EPYC).", "r²SCAN DFPT permittivity and Born charges with their ground state (10 atoms, 108 k-points, further k-points of its own for the field's response): 34 s on 16 vCPUs (AMD EPYC).", "r²SCAN+rVV10 single point with band energies, 2 runs (10 atoms, 60 k-points, bands at 197 k-points): 9 to 10 s each on 16 vCPUs (AMD EPYC).", "r²SCAN+rVV10 single point with band energies, 5 runs (10 atoms, 60 k-points): from 8 s (bands at 1 k-point) to 11 s (bands at 23 k-points) on 4 vCPUs (AMD EPYC), summing to 45 s.", "Together these used 35 vCPU-minutes."]}}